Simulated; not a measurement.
{"formula": "FeSeO4", "space_group": "Pmn2_1", "property": "magnetic ground state among collinear orders", "method": {"name": "r²SCAN+U (U = 2.5 eV on Fe)", "program": "dft", "known_error": "On oxides and halides with a U in our tests, it told rightly whether a magnet has a net moment or is an antiferromagnet in 158 of 184, missed measured ordered moments by 0.3 μB on average, and gave an order to 10 of 11 that really have none. Its competing phases and elements may have used any of our builds. Put on one zero, their energies agreed within 0.13 meV per atom in nine of ten, but about one magnetic run in fifty ended in another state."}, "notes": ["The moments are spins alone, and a site's is that within a sphere whose radius is about 0.4 of its atom's shortest bond.", "In our tests on oxides, the gap in r²SCAN with a U missed measured ones by 0.5 eV on average, and was about as often too wide as too narrow."], "caution": "Some of these results are doubtful; see the notes after them.", "structure": {"cell": {"a": 6.103, "b": 4.963, "c": 4.833}, "sites": [["Fe", "2a", 0, 0.0682, 0], ["Se", "2a", 0, 0.6575, 0.4422], ["O", "2a", 0, 0.3465, 0.3389], ["O", "2a", 0, 0.6883, 0.7784], ["O", "4b", 0.2102, 0.8287, 0.3045]], "relaxed_in": "r²SCAN+U (U = 2.5 eV on Fe)", "starting_structure": "a calculated one from the Alexandria database"}, "values": {"magnetic_order": "antiferromagnetic", "kind_of_order_is_decided_in_this_method": true, "net_moment_μB_per_formula_unit": 0.0, "site_moments_μB": {"Fe": [3.47, -3.47]}, "list_of_orders": [{"order": "the ground state's order (spins opposed in all of the Fe–Fe pairs at 3.95 Å, all at 4.96 Å and none at 6.10 Å)", "energy_meV_per_magnetic_atom": -11.4}, {"order": "spins opposed in half of the Fe–Fe pairs at 3.95 Å, none at 4.96 Å and all at 6.10 Å", "energy_meV_per_magnetic_atom": -8.9}, {"order": "spins opposed in half of the Fe–Fe pairs at 3.95 Å, all at 4.96 Å and all at 6.10 Å", "energy_meV_per_magnetic_atom": -8.8}, {"order": "spins opposed in all of the Fe–Fe pairs at 3.95 Å, none at 4.96 Å and none at 6.10 Å", "energy_meV_per_magnetic_atom": -8.6}, {"order": "parallel spins", "energy_meV_per_magnetic_atom": 0}]}, "ground_state": {"method": "r²SCAN+U", "program": "dft", "energy_above_hull_meV_per_atom": 116}, "notes_on_the_results": {"notes": ["By their coarse meshes of k-points, the list's energies can be several meV off.", "Another structure of this formula, one from the Materials Project in space group Cmcm, lies 40 meV per atom below the crystal.", "Spins are opposed in all of the Fe–Fe pairs at 3.95 Å and in none at 4.83 Å. The spins form alternating (210) layers, 2.6 Å apart.", "This is the lowest state found from 11 collinear starts. The list's distances and energies, per Fe, are from rougher runs with fewer k-points, on the structure relaxed from parallel spins. With the full k-points, and relaxed only where that promised a gain, this state lies 11.4 meV per Fe below parallel spins. Relaxing this order promised next to no gain, so its structure is the one to which the parallel start relaxed. The list leaves out further states, from −6.8 up.", "The electrons with a U may settle in several states, and this is the lowest that a search found in this cell."]}}